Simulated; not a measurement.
{"formula": "CuMnFeO4", "space_group": "P4_122", "property": "Bader charges", "method": {"name": "r²SCAN+U (U = 3 eV on Cu, 1.7 eV on Mn and 2.5 eV on Fe), with Bader's analysis of the density", "program": "our DFT code", "known_error": "In our tests on over 100 crystals, our DFT code's and VASP's mean charges of an element differed by 0.01 e in the median, and by about 0.3 e at most, in perchlorates, where our DFT code's match a calculation with all the electrons."}, "notes": ["Sites are numbered by element in the order of the structure's list, and are given only where an element's atoms differ by 0.05 e or more.", "A Bader charge is not an oxidation state: in a salt it's usually smaller, and in an alloy it also counts how the atoms share the space.", "Our own script averages the atoms' charges, and gives any maximum of the density on a bond between two like atoms of a non-metal or metalloid to those atoms.", "The remaining notes are on the crystal's structure and ground state.", "In our tests on oxides, the gap in r²SCAN with a U missed measured ones by 0.5 eV on average, and was about as often too wide as too narrow.", "r²SCAN+U can choose the wrong magnetic order, or give one to a crystal that really has none."], "structure": {"cell": {"a": 5.927, "c": 8.349}, "sites": [["Cu", "4c", 0.2535, 0.2535, 0.375], ["Mn", "4a", 0, 0.244, 0], ["Fe", "4b", 0.5, 0.2444, 0], ["O", "8d", 0.0198, 0.238, 0.7692], ["O", "8d", 0.2377, 0.4627, 0.9921]], "relaxed_in": "r²SCAN+U (U = 3 eV on Cu, 1.7 eV on Mn and 2.5 eV on Fe)", "starting_structure": "a calculated one from the Open Quantum Materials Database"}, "values": {"mean_charges_e": {"Cu": 0.87, "Mn": 1.95, "Fe": 1.89, "O": -1.18}, "charges_of_unlike_sites_e": {"O1": -1.15, "O2": -1.2}, "mean_basin_volumes_Å3": {"Cu": 12.4, "Mn": 6.9, "Fe": 7.7, "O": 11.6}}, "ground_state": {"method": "r²SCAN+U", "program": "our DFT code", "energy_above_hull_meV_per_atom": 37, "magnetic_order": "ferrimagnetic"}, "run_times": {"this_property": ["Our DFT code, r²SCAN+U single point with Bader charges (28 atoms, 150 k-points, spin-polarised): 63 s on 16 vCPUs (AMD EPYC)."]}}